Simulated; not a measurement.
{"formula": "HfIn2", "space_group": "Pnma", "property": "optical response and colour of a metal", "method": {"name": "r²SCAN", "program": "dft", "known_error": "In our tests on 21 metals, its reflectance near 633 nm missed the measured one by 4 percentage points in the median, but by 19 to 28 in copper, TiN and AuAl₂, and in an earlier test by 38 in VN."}, "notes": ["The spectrum is that of independent particles, without local fields or spin–orbit coupling. The free electrons' damping isn't calculated, but taken as 0.1 eV. The transitions between bands are smeared by 0.1 eV, and their lifetimes, which would smooth peaks and dips, are left out.", "A reflectance is a flat surface's at normal incidence, and the colour is that of its mirror reflection in daylight. They and ε are means over polarisations. The film is free-standing and has that mean ε, and the sunlight is AM1.5G. The sphere is far smaller than the wavelength, and a value for a range is a mean over photon energy. The dip is the lowest clear local minimum from 390 to 750 nm, and its place is only rough.", "The lowest plasmon is taken as the first energy at which ε₁ rises through zero with an ε₂ under 2, or under 5 if that zero is sharp. The strongest peak of energy loss can lie far higher. Over 8 eV ε₁ often grazes zero, so the plasmon can be many eV wide, and another zero could have counted. Its energy hasn't been tested against measurement."], "values": {"unscreened_plasma_energy_of_free_electrons_eV": 4.18, "least_unscreened_plasma_energy_over_polarisations_eV": 3.78, "polarisation_of_plasmon_and_onset": "along b", "lowest_plasmon_eV": 12.95, "interband_onset_eV": null, "reflectance_percent": {"450 nm": 54, "550 nm": 54, "633 nm": 54, "650 nm": 54}, "permittivity_at_633_nm": {"ε1": 5.3, "ε2": 24}, "dip_in_reflectance": {"wavelength_nm": 480, "reflectance_percent": 52}, "interband_ε2": {"0.5 eV": 44, "0.75 eV": 29, "1 eV": 30, "1.25 eV": 26, "1.5 eV": 25, "2 eV": 24, "3 eV": 23, "5 eV": 11}, "colour_CIELAB": {"L*": 78, "a*": 1, "b*": 0, "C*": 1}, "sunlight_absorbed_by_an_opaque_piece_percent": 44, "daylight_through_a_10_nm_film_percent": 19, "width_of_hyperbolic_range_eV": 0.0, "absorption_of_a_small_sphere_in_water_um2_per_um3": {"400 to 700 nm": 11, "700 to 1350 nm": 5.0}, "mean_interband_ε2_from_800_to_2500_nm": 29}, "structure": {"cell": {"a": 6.216, "b": 4.231, "c": 9.99}, "sites": [["Hf", "4c", 0.1137, 0.25, 0.1001], ["In", "4c", 0.1224, 0.25, 0.4318], ["In", "4c", 0.1532, 0.25, 0.768]], "relaxed_in": "r²SCAN", "starting_structure": "a calculated one from the Alexandria database"}, "ground_state": {"method": "r²SCAN", "program": "dft", "energy_above_hull_meV_per_atom": 24, "magnetic_order": "none"}, "notes_on_the_results": {"notes": ["The free electrons' plasma energy is 4.18 eV (4.1 along a, 4.6 along b and 3.8 along c). The plasmon is given for light polarised along b, where the crystal conducts best. That polarisation's ε₁ first rises through zero at 0.86 eV, but with an ε₂ of 31 that is too damped to count as a plasmon. The lowest zero that is sharp, or has little loss, is the plasmon at 12.95 eV.", "For light polarised along b, the ε₂ of the transitions between bands is already over 1 at 0.3 eV, the lowest energy that is looked at, so no onset is given. A clear window, in which it stays under 1 just above the plasmon, is looked for only where the plasmon lies under 5 eV.", "At 633 nm, depending on the polarisation, it reflects 53% along a, 54% along b and 55% along c, a contrast of 2 points.", "The absorption of a small sphere of it in water has no strong, clear peak between 0.5 and 5 eV, but rises to 49 μm² per μm³ by 5 eV. The sphere's plasmon needs ε₁ near −3.5 and a small ε₂.", "From 0.74 eV to 1.14 eV, ε₁ is negative for one polarisation and positive for another, and that is the widest of several such stretches. But to count as hyperbolic it has to be larger in size than ε₂ in both, and no such range is 0.05 eV wide. Within that stretch it comes nearest at 0.84 eV, where ε is −6.9 + 29i along a, −0.59 + 31i along b and 5.7 + 39i along c."]}, "run_times": {"this_property": ["r²SCAN single point with independent-particle optics (12 atoms, 210 k-points, 105-point k-mesh for the optics, 201 bands, k·p interpolation between the k-points): 3.3 min on 4 vCPUs (Intel Xeon)."]}}